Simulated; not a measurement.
{"formula": "BaRhInGe", "space_group": "P4/nmm", "property": "plasma frequency and Fermi velocity", "method": {"name": "r²SCAN", "program": "The DFT code and BoltzTraP2 26.3.1", "known_error": "In our tests on 28 metals, its plasma frequencies missed the measured ones by 13% in the median and were mostly too high, most of all in the magnets Fe and FeSn, at 1.7 and 2.6 times the measured."}, "notes": ["BoltzTraP2 interpolated the bands from 1524 irreducible k-points. The sums over the Fermi surface are at 300 K, without spin–orbit coupling. The plasma frequency is Drude's, unscreened. All electrons are taken to have one mean free path λ, which isn't calculated. Correlations that make electrons heavier are left out."], "structure": {"origin_choice": 2, "cell": {"a": 4.203, "c": 12.403}, "sites": [["Ba", "2c", 0.25, 0.25, 0.2364], ["Rh", "2a", 0.75, 0.25, 0], ["In", "2b", 0.75, 0.25, 0.5], ["Ge", "2c", 0.25, 0.25, 0.8986]], "relaxed_in": "r²SCAN", "starting_structure": "a calculated one from the Alexandria database"}, "values": {"plasma_frequency_eV": 4.58, "rms_fermi_velocity_1e5_m_per_s": 9.25, "resistivity_times_mean_free_path_1e-16_ohm_m2": 23.9, "lowest_plasma_frequency_eV": 0.99, "highest_plasma_frequency_eV": 5.57, "resistivity_times_mean_free_path_along_best_axis_1e-16_ohm_m2": 16.4, "resistivity_times_mean_free_path_along_worst_axis_1e-16_ohm_m2": 288}, "ground_state": {"method": "r²SCAN", "program": "dft", "energy_above_hull_meV_per_atom": 108, "magnetic_order": "none"}, "notes_on_the_results": {"notes": ["The plasma frequency is 5.57 eV in the ab plane and 0.99 along c, with a root mean square of 4.58. On their own k-mesh, these sums have 0.26 states per eV and atom at the Fermi level.", "The resistivity times λ is 16.4 × 10⁻¹⁶ Ω m² in the ab plane and 288 along c, with a harmonic mean of 23.9."]}, "run_times": {"this_property": ["r²SCAN single point with band energies, 2 runs (8 atoms, 196 k-points): 31 s (bands at 45 k-points) and 40 s (bands at 105 k-points) on 4 vCPUs (Intel Xeon).", "r²SCAN single point with band energies, 7 runs (8 atoms, 196 k-points): from 6 s (bands at 234 k-points) to 30 s (bands at 320 k-points) on 16 vCPUs, summing to 2.2 min.", "BoltzTraP2, band interpolation and Boltzmann transport, 5 runs (8 atoms, 8 bands): from 6 s (45 irreducible k-points) to 24 s (1,524 irreducible k-points) on 4 vCPUs (AMD EPYC), summing to 54 s.", "Together these used 44 vCPU-minutes."]}}